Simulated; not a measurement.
{"material": "amorphous SiO₂/largely crystalline HfO₂ with an oxide layer of Yb", "family": "dipole layers between amorphous silica and largely crystalline hafnia", "design": {"dopant": "Yb", "codopant": null, "share": 50}, "added_cations_1e14_per_cm2": {"Yb": 7.26}, "method": "Learned potentials made this structure. NEP89 quenched the two films, and PET-MAD relaxed them, and then, with every mass set to 25 u, melted the middle of the stack at 5000 K, held it at 3200 K for 4.5 ps, cooled it to 1400 K in 9 ps and then to 100 K, and relaxed it. r²SCAN in VASP at 420 eV (PAW, Γ point, dipole correction) then relaxed it for up to 12 steps, towards 0.12 eV/Å. Atoms tagged 0 stayed where the potentials put them, and those tagged 2 moved as one body. A threshold shift is the vacuum step of a blank, which is the same stack with a layer of HfO₂, less this stack's. The learned potential is poor for open 4f shells, so it melted Lu in place of Yb, and only the DFT relaxation tells the two apart. There Yb is trivalent, with its 4f electrons held in the core, so their levels are left out of the gap. Our DFT code has no PAW file of Eu, Gd or Yb with 4f in the core, so VASP calculated these cells. The undoped ones are our DFT code's.", "check_against_measurements": "This method missed its check: for six elements, differences between mean shifts were 0.32 V off, where 0.25 was allowed and predicting no change gives 0.44. That supports a large change's direction, and not its size. The other quantities are unchecked. No measured shift was compared for Yb.", "limits": "There is no silicon channel, gate metal or fixed charge, and the layer was put at the interface by hand. The potentials have no explicit long-range electrostatics. PET-MAD's energies favour large dipoles more than r²SCAN's do, so it probably exaggerates differences between layers. The slab's free faces can set its gap. The melt's height is fixed by an assumed volume for each oxide, which the added thickness mostly repeats.", "note": "This is one small glass. Its step scatters from glass to glass by 0.6 to 1.2 V, depending on the layer, so only the mean of many is a prediction. A state's shares are of its weight inside VASP's PAW spheres, and another division would give other shares.", "zero_of_the_shifts": "The blank only adds HfO₂ to HfO₂, which should shift nothing, yet its vacuum step lies 0.26 ± 0.05 V from that of the stack with no layer, for an unknown cause. So the zero of these shifts is unsure by about that much, and those from the blank were mostly more negative than the measured ones.", "threshold_shift_of_all_cells_V": {"mean": -0.272, "standard_error": 0.088, "cells": 127, "mean_from_the_stack_with_no_layer": -0.004}, "r2SCAN": {"vacuum_step_hafnia_less_silica_eV": -2.216, "slab_gap_eV": 3.395, "highest_filled_state_shares": {"Si": 0.0, "O": 0.91, "Hf": 0.0, "Yb": 0.09}, "lowest_empty_state_shares": {"Si": 0.0, "O": 0.14, "Hf": 0.85, "Yb": 0.0}, "threshold_shift_V": 0.743, "largest_force_left_eV_per_angstrom": 0.108, "dopants": {"Yb": {"effective_coordination_number": 4.86, "oxygen_bond_angstrom": 2.182, "share_of_its_oxygens_on_Si": 0.21, "share_of_its_oxygens_on_Hf": 0.75}}, "Si_O_Si_bridges": 44, "oxygens_on_one_Si": 8, "O_O_bonds": 0}, "structure_from_the_learned_potentials": {"cell_angstrom": [10.5, 10.5, 29.0], "elements": "Si Si O O O O O Si O O Si O O O Si O O O Si O O Si Si O O O O Si O O O O Si O Si O Si O Si O O O O O Si O Si Si Si O O Si Si O O O O O O Si O O O O O Si O Si Si O Si O O O O Hf O Hf Hf Hf O O O O O O Hf Hf Hf O O O Hf Hf Hf O O O O O Hf O O O O Hf Hf O O Hf O Hf O O O Hf Hf O O O Hf Hf O O Hf O Hf Hf O Hf O Hf O O O O O O O O O O O O O O Yb Yb O Yb O O Yb Yb O O O Yb O Yb Yb O O O", "tags": "00011101010000001100100100011011000111101101111110000000010110110001011022212212211211211212211211212222111122221212121212111122212211111111222211111111111111111111", "positions_angstrom": [[7.484, 8.54, 6.212], [7.099, 0.85, 6.201], [1.597, 6.34, 5.87], [5.249, 0.584, 12.178], [5.296, 4.785, 12.144], [8.267, 9.643, 11.574], [4.735, 9.194, 8.879], [1.458, 7.808, 11.054], [6.748, 2.186, 5.334], [10.049, 2.889, 11.627], [2.865, 2.581, 6.337], [6.34, 3.605, 7.445], [8.898, 7.745, 6.259], [1.711, 3.65, 5.9], [1.023, 4.974, 6.511], [5.766, 0.5, 7.1], [2.69, 5.135, 12.758], [7.753, 4.171, 12.267], [5.43, 6.338, 5.976], [4.28, 2.982, 5.697], [6.304, 2.568, 10.881], [6.027, 9.98, 8.351], [9.657, 0.68, 8.031], [0.15, 0.357, 11.199], [5.428, 6.012, 7.591], [2.886, 7.628, 7.827], [1.308, 4.886, 8.113], [3.758, 4.21, 11.984], [1.437, 6.335, 10.35], [9.919, 5.189, 6.32], [6.441, 0.317, 9.679], [6.661, 7.874, 17.911], [6.574, 5.019, 8.228], [10.076, 2.051, 8.825], [5.82, 3.424, 5.904], [1.616, 2.65, 10.178], [5.51, 1.178, 10.68], [3.699, 2.738, 12.636], [2.335, 6.466, 13.7], [6.456, 7.503, 5.546], [4.054, 1.46, 10.011], [10.068, 4.549, 9.79], [7.07, 8.876, 7.76], [1.322, 3.99, 17.855], [6.474, 4.112, 11.237], [6.605, 4.902, 9.834], [9.003, 3.193, 12.836], [4.049, 1.223, 13.166], [9.62, 9.741, 10.716], [3.097, 2.569, 7.936], [2.08, 8.963, 5.74], [1.762, 10.338, 6.571], [2.645, 7.499, 6.222], [8.332, 1.097, 7.221], [2.472, 10.2, 8.015], [7.482, 9.965, 5.4], [10.321, 6.966, 8.27], [2.538, 8.702, 10.224], [4.007, 6.961, 5.533], [0.498, 5.758, 9.196], [1.905, 7.626, 12.604], [2.395, 1.121, 5.816], [9.372, 10.009, 9.102], [3.664, 4.033, 10.339], [0.201, 0.15, 6.9], [9.241, 6.435, 7.149], [7.943, 5.784, 7.84], [0.042, 2.988, 10.064], [3.154, 8.936, 8.748], [10.44, 8.317, 10.915], [3.098, 2.693, 9.554], [5.884, 4.93, 5.248], [5.645, 4.201, 21.736], [5.648, 7.701, 21.729], [8.173, 0.708, 21.93], [0.273, 7.857, 19.583], [8.17, 7.706, 21.927], [4.389, 0.701, 23.313], [5.553, 0.75, 19.568], [9.638, 4.203, 23.325], [2.919, 7.698, 21.92], [4.164, 5.959, 19.949], [3.921, 4.174, 18.059], [0.398, 0.714, 21.731], [1.774, 0.661, 18.078], [4.445, 1.141, 17.757], [4.39, 4.199, 23.318], [9.393, 1.008, 15.54], [2.963, 9.384, 18.05], [5.679, 2.453, 23.693], [9.072, 4.659, 18.725], [0.394, 4.201, 21.742], [9.639, 7.704, 23.314], [7.739, 5.98, 17.736], [0.196, 4.03, 19.566], [3.239, 2.447, 23.747], [1.623, 9.406, 20.09], [0.585, 2.093, 14.975], [0.43, 9.456, 23.676], [6.771, 2.44, 20.094], [1.807, 9.452, 22.209], [0.397, 7.7, 21.731], [2.923, 0.704, 21.922], [3.24, 9.449, 23.734], [1.172, 5.945, 19.94], [0.479, 0.675, 19.654], [5.349, 4.276, 19.62], [6.596, 4.276, 18.039], [8.489, 5.959, 23.746], [9.642, 0.705, 23.316], [5.65, 0.711, 21.734], [1.803, 2.451, 22.221], [1.463, 7.895, 17.936], [5.678, 9.452, 23.68], [6.952, 0.56, 17.994], [7.055, 5.954, 22.218], [2.991, 2.44, 18.397], [8.17, 4.204, 21.939], [9.695, 2.187, 19.45], [3.24, 5.954, 23.744], [5.393, 7.641, 19.593], [7.057, 9.456, 22.217], [4.327, 9.527, 19.526], [9.1, 7.428, 18.58], [8.102, 9.304, 18.36], [7.441, 0.668, 15.289], [4.388, 7.698, 23.308], [1.802, 5.948, 22.221], [8.492, 9.455, 23.745], [5.562, 0.289, 15.963], [0.429, 5.956, 23.692], [7.055, 2.455, 22.223], [4.07, 7.474, 17.93], [10.07, 9.934, 14.269], [6.818, 9.439, 20.081], [9.191, 5.937, 16.199], [6.742, 6.037, 19.955], [9.619, 9.683, 19.643], [4.272, 2.424, 19.925], [4.704, 1.395, 14.638], [8.491, 2.454, 23.752], [5.678, 5.953, 23.685], [0.431, 2.451, 23.695], [2.919, 4.2, 21.936], [2.723, 0.373, 13.148], [1.653, 2.465, 20.064], [0.119, 4.051, 15.771], [7.796, 9.666, 13.582], [9.471, 4.259, 13.968], [7.934, 5.751, 14.434], [6.034, 9.125, 14.88], [8.842, 1.73, 13.487], [7.972, 2.695, 18.307], [10.156, 7.944, 15.378], [9.11, 2.74, 16.552], [3.949, 9.503, 16.376], [9.349, 9.769, 16.811], [0.738, 0.887, 13.075], [1.052, 6.283, 14.728], [5.022, 7.562, 15.874], [2.716, 5.907, 18.354], [8.522, 7.683, 14.12], [3.618, 6.811, 14.587], [6.568, 6.029, 15.976]]}, "structure_after_r2SCAN": {"cell_angstrom": [10.5, 10.5, 29.0], "elements": "Si Si O O O O O Si O O Si O O O Si O O O Si O O Si Si O O O O Si O O O O Si O Si O Si O Si O O O O O Si O Si Si Si O O Si Si O O O O O O Si O O O O O Si O Si Si O Si O O O O Hf O Hf Hf Hf O O O O O O Hf Hf Hf O O O Hf Hf Hf O O O O O Hf O O O O Hf Hf O O Hf O Hf O O O Hf Hf O O O Hf Hf O O Hf O Hf Hf O Hf O Hf O O O O O O O O O O O O O O Yb Yb O Yb O O Yb Yb O O O Yb O Yb Yb O O O", "tags": "00011101010000001100100100011011000111101101111110000000010110110001011022212212211211211212211211212222111122221212121212111122212211111111222211111111111111111111", "positions_angstrom": [[7.484, 8.54, 6.212], [7.099, 0.85, 6.201], [1.597, 6.34, 5.87], [5.349, 0.631, 12.13], [5.318, 4.685, 12.155], [8.315, 9.63, 11.498], [4.735, 9.194, 8.879], [1.476, 7.788, 11.029], [6.748, 2.186, 5.334], [10.108, 2.826, 11.557], [2.865, 2.581, 6.337], [6.34, 3.605, 7.445], [8.898, 7.745, 6.259], [1.711, 3.65, 5.9], [1.023, 4.974, 6.511], [5.766, 0.5, 7.1], [2.716, 5.113, 12.713], [7.818, 4.211, 12.19], [5.43, 6.338, 5.976], [4.28, 2.982, 5.697], [6.404, 2.579, 10.8], [6.027, 9.98, 8.351], [9.657, 0.68, 8.031], [0.26, 0.252, 11.173], [5.428, 6.012, 7.591], [2.886, 7.628, 7.827], [1.308, 4.886, 8.113], [3.772, 4.176, 11.937], [1.498, 6.318, 10.326], [9.919, 5.189, 6.32], [6.5, 0.305, 9.655], [6.732, 7.952, 17.6], [6.574, 5.019, 8.228], [10.076, 2.051, 8.825], [5.82, 3.424, 5.904], [1.657, 2.633, 10.166], [5.588, 1.2, 10.629], [3.597, 2.681, 12.538], [2.449, 6.466, 13.631], [6.456, 7.503, 5.546], [4.121, 1.476, 9.984], [10.091, 4.563, 9.8], [7.07, 8.876, 7.76], [1.42, 4.05, 17.559], [6.511, 4.114, 11.205], [6.59, 4.951, 9.834], [9.086, 3.253, 12.732], [4.158, 1.236, 13.122], [9.683, 9.691, 10.67], [3.097, 2.569, 7.936], [2.08, 8.963, 5.74], [1.762, 10.338, 6.571], [2.645, 7.499, 6.222], [8.332, 1.097, 7.221], [2.472, 10.2, 8.015], [7.482, 9.965, 5.4], [10.321, 6.966, 8.27], [2.541, 8.709, 10.226], [4.007, 6.961, 5.533], [0.515, 5.772, 9.194], [1.904, 7.612, 12.586], [2.395, 1.121, 5.816], [9.409, 9.989, 9.078], [3.696, 4.046, 10.292], [0.201, 0.15, 6.9], [9.241, 6.435, 7.149], [7.943, 5.784, 7.84], [0.091, 3.004, 10.011], [3.154, 8.936, 8.748], [10.441, 8.236, 10.86], [3.139, 2.69, 9.536], [5.884, 4.93, 5.248], [5.71, 4.249, 21.362], [5.712, 7.75, 21.356], [8.238, 0.756, 21.556], [0.356, 7.917, 19.223], [8.235, 7.754, 21.553], [4.454, 0.749, 22.939], [5.593, 0.815, 19.256], [9.703, 4.252, 22.951], [2.984, 7.746, 21.546], [4.244, 6.0, 19.575], [4.002, 4.205, 17.716], [0.463, 0.762, 21.358], [1.852, 0.718, 17.745], [4.51, 1.194, 17.484], [4.455, 4.247, 22.945], [9.586, 1.161, 15.35], [3.048, 9.454, 17.716], [5.744, 2.501, 23.319], [9.129, 4.731, 18.49], [0.459, 4.249, 21.368], [9.704, 7.752, 22.94], [7.846, 6.043, 17.436], [0.262, 4.066, 19.23], [3.304, 2.495, 23.374], [1.703, 9.445, 19.714], [0.757, 2.242, 14.729], [0.495, 9.504, 23.302], [6.826, 2.51, 19.749], [1.872, 9.5, 21.835], [0.462, 7.748, 21.358], [2.988, 0.752, 21.549], [3.305, 9.497, 23.36], [1.255, 6.011, 19.564], [0.518, 0.705, 19.284], [5.42, 4.324, 19.26], [6.676, 4.342, 17.697], [8.554, 6.007, 23.373], [9.707, 0.753, 22.943], [5.714, 0.759, 21.36], [1.868, 2.499, 21.848], [1.467, 8.017, 17.506], [5.743, 9.5, 23.307], [7.002, 0.62, 17.743], [7.12, 6.002, 21.845], [3.059, 2.488, 18.079], [8.235, 4.253, 21.565], [9.768, 2.227, 19.092], [3.305, 6.002, 23.371], [5.451, 7.693, 19.247], [7.122, 9.504, 21.843], [4.407, 9.578, 19.195], [9.19, 7.529, 18.203], [8.18, 9.38, 18.107], [7.62, 0.731, 15.238], [4.452, 7.747, 22.935], [1.867, 5.997, 21.847], [8.556, 9.503, 23.371], [5.726, 0.382, 15.784], [0.494, 6.004, 23.319], [7.12, 2.503, 21.85], [4.109, 7.552, 17.616], [10.31, 10.075, 14.188], [6.887, 9.487, 19.757], [9.34, 5.966, 15.99], [6.813, 6.102, 19.609], [9.68, 9.693, 19.426], [4.322, 2.493, 19.61], [4.879, 1.574, 14.531], [8.556, 2.502, 23.379], [5.743, 6.001, 23.311], [0.496, 2.499, 23.322], [2.984, 4.248, 21.562], [2.904, 0.278, 13.199], [1.707, 2.485, 19.72], [0.312, 4.206, 15.523], [7.975, 9.78, 13.507], [9.657, 4.385, 13.736], [8.166, 5.922, 14.186], [6.181, 9.254, 14.653], [8.864, 1.826, 13.434], [8.035, 2.751, 17.965], [10.414, 8.122, 15.356], [9.308, 2.887, 16.323], [4.09, 9.59, 16.098], [9.545, 9.985, 16.719], [0.995, 0.992, 12.916], [1.259, 6.281, 14.762], [5.191, 7.674, 15.634], [2.794, 5.938, 17.97], [8.782, 7.869, 14.099], [3.795, 6.836, 14.394], [6.743, 6.14, 15.676]]}, "run_times": ["melt and quench of 2 cells with the learned potential PET-MAD, 64 runs (164 atoms): 2,050 to 5,884 s each on 4 vCPUs (AMD EPYC, Intel Xeon).", "r²SCAN relaxation in VASP, 128 runs (164 atoms): 921 to 14,231 s each on 16 vCPUs (AMD EPYC, Intel Xeon).", "HSE06 single point in VASP, 4 runs (164 atoms): 1,206 to 1,840 s each on 16 vCPUs (AMD EPYC)."]}